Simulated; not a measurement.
{"material": "monolayer phosphorene on TaSe₂", "family": "contacts to monolayer semiconductors", "design": {"channel": "phosphorene", "contact": "TaSe2", "face": null}, "system": "monolayer phosphorene on TaSe₂", "channel": "phosphorene", "contact": "TaSe₂", "contact_structure": "2H", "contact_face": "(0001)", "method": "One unstrained sheet on a slab of the contact, relaxed in r²SCAN+rVV10 by our DFT code, with 0.1 eV of Gaussian smearing, from a structure that the learned potential PET-MAD had chosen and relaxed. The free sheet's HSE06 band edges, with spin–orbit shifts from r²SCAN in VASP, are placed by the electrostatic potential at the sheet's innermost atoms. The values are the cells' weighted mean.", "check_against_measurements": {"summary": "Against published spectra of 18 monolayers on clean conductors (such as those of Bruix et al.), hole barriers were 0.20 eV off (root mean square, and 0.64 at worst), and the change from one channel to another 0.13 eV off, while three monolayer transistors' electron barriers (Xing et al. and Liu et al.) were 0.16 to 0.63 eV under the calculated ones. The change from one contact to another is much less sure: in those spectra it was 0.23 eV off, no better than predicting no change (0.20), and in devices, mostly of thicker flakes that were calculated as one sheet, it was 0.34 eV off against 0.42, a gain that rests on one laboratory's series, with only 5 of 14 large calculated changes measured at half their size or more. One more measured contact gave no result, as its relaxation didn't settle. A later comparison, with one spectrum each of MoSSe, WSSe, PtTe₂, phosphorene, arsenene and PbI₂ (such as that of Sakano et al.), was worse: their hole barriers were 0.38 eV off (0.73 for phosphorene), and a change of channel 0.41 eV, against 0.73 for predicting none. Beyond those, only the dichalcogenides of Mo and W, PtSe₂, InSe and GaSe were compared. The other properties, the metallic compounds and most of the other contacts weren't.", "properties": {"electron barrier": {"bar": "missed, with an error of 0.23 eV in a change of contact in spectra, against 0.20 for predicting no change, though it met the bar in devices and, over all the spectra, for a change of channel", "least_change_taken_as_resolved": "0.45 eV"}, "hole barrier": {"bar": "missed, with an error of 0.23 eV in a change of contact in spectra, against 0.20 for predicting no change, though it met the bar in devices and, over all the spectra, for a change of channel", "least_change_taken_as_resolved": "0.45 eV"}}, "failed": {"a barrier's change between two contacts, against spectra": "an error in a change of 0.23 eV, against a bar of 0.40 and 0.20 for predicting no change, though it beat that against devices"}}, "limits": "This is an ideal, clean and static contact to an undoped sheet, unlike a metal that is evaporated straight onto one. The free sheet's edges are moved rigidly, which leaves out the contact's screening of the gap and the mixing of their states. Barriers read from transistors can be far lower. Only pure Fe, Co and Ni have spin, and no charge density wave is looked for, though a contact's free top layer can relax into one. The sheet can shift one thin slab's work function by up to about 0.3 eV.", "definitions": "The electron barrier is the sheet's conduction edge less the Fermi level, and the hole barrier the Fermi level less its valence edge. The spacing is between the two facing planes of atoms. The work of separation parts the two without letting either relax.", "free_sheet": {"structure": "black phosphorus", "lattice_A": [3.287, 4.587], "ionisation_energy_eV": 5.432, "electron_affinity_eV": 3.915}, "values": {"electron_barrier_eV": 1.301, "hole_barrier_eV": 0.216, "work_function_of_slab_underside_eV": 5.596, "vacuum_level_change_on_adding_sheet_eV": -0.357, "rigid_work_of_separation_J_per_m2": 0.307, "spacing_between_outer_planes_A": 3.415}, "cells": [{"contact_thickness": "2 layers", "contact_strains": [0.0315, -0.0262], "area_A2": 165.82, "weight": 1, "values": {"electron_barrier_eV": 1.301, "hole_barrier_eV": 0.216, "work_function_of_slab_underside_eV": 5.596, "vacuum_level_change_on_adding_sheet_eV": -0.357, "rigid_work_of_separation_J_per_m2": 0.307, "spacing_between_outer_planes_A": 3.415}, "largest_force_eV_per_A": 0.026, "structure_from_learned_potential": {"cell_A": [[-9.86, 9.173, 0.0], [-13.147, -4.587, 0.0], [0.0, 0.0, 29.358]], "symbols": ["P", "P", "P", "P", "P", "P", "P", "P", "P", "P", "P", "P", "P", "P", "P", "P", "P", "P", "P", "P", "P", "P", "P", "P", "P", "P", "P", "P", "P", "P", "P", "P", "P", "P", "P", "P", "P", "P", "P", "P", "P", "P", "P", "P", "Se", "Se", "Se", "Se", "Se", "Se", "Se", "Se", "Se", "Se", "Se", "Se", "Se", "Se", "Se", "Se", "Ta", "Ta", "Ta", "Ta", "Ta", "Ta", "Ta", "Ta", "Ta", "Ta", "Ta", "Ta", "Ta", "Ta", "Ta", "Ta", "Se", "Se", "Se", "Se", "Se", "Se", "Se", "Se", "Se", "Se", "Se", "Se", "Se", "Se", "Se", "Se", "Se", "Se", "Se", "Se", "Se", "Se", "Se", "Se", "Se", "Se", "Se", "Se", "Se", "Se", "Se", "Se", "Ta", "Ta", "Ta", "Ta", "Ta", "Ta", "Ta", "Ta", "Ta", "Ta", "Ta", "Ta", "Ta", "Ta", "Ta", "Ta", "Se", "Se", "Se", "Se", "Se", "Se", "Se", "Se", "Se", "Se", "Se", "Se", "Se", "Se", "Se", "Se"], "positions_A": [[-39.735, 8.293, 22.32], [-38.082, 9.742, 22.286], [-38.083, 10.591, 20.216], [-39.724, 12.056, 20.22], [-36.443, 3.672, 22.303], [-34.801, 5.136, 22.278], [-34.812, 5.96, 20.198], [-36.454, 7.424, 20.21], [-36.443, 8.275, 22.279], [-34.796, 9.729, 22.28], [-34.82, 10.578, 20.214], [-36.448, 12.057, 20.274], [-33.157, 3.681, 22.243], [-31.527, 5.153, 22.253], [-31.511, 5.981, 20.174], [-33.168, 7.433, 20.178], [-33.155, 8.267, 22.255], [-31.521, 9.736, 22.246], [-31.514, 10.576, 20.172], [-33.167, 12.03, 20.187], [-29.882, 3.696, 22.306], [-28.234, 5.157, 22.335], [-28.219, 5.964, 20.248], [-29.858, 7.432, 20.192], [-29.878, 8.28, 22.262], [-28.238, 9.739, 22.266], [-28.221, 10.588, 20.195], [-29.866, 12.048, 20.194], [-26.584, 3.696, 22.358], [-24.932, 5.151, 22.306], [-24.95, 5.968, 20.222], [-26.588, 7.438, 20.227], [-26.598, 8.274, 22.303], [-24.942, 9.722, 22.34], [-24.95, 10.551, 20.265], [-26.569, 12.037, 20.251], [-23.288, 3.69, 22.265], [-21.654, 5.158, 22.247], [-21.664, 5.985, 20.169], [-23.318, 7.443, 20.218], [-20.01, 3.7, 22.273], [-18.372, 5.168, 22.269], [-18.352, 5.99, 20.187], [-20.012, 7.44, 20.161], [-17.346, 3.307, 16.83], [-14.051, 4.454, 16.837], [-10.758, 5.599, 16.829], [-7.479, 6.745, 16.822], [-14.869, 1.012, 16.826], [-11.587, 2.164, 16.82], [-8.303, 3.308, 16.837], [-5.01, 4.446, 16.835], [-12.402, -1.274, 16.829], [-9.12, -0.135, 16.832], [-5.84, 1.009, 16.829], [-2.548, 2.16, 16.825], [-9.947, -3.576, 16.831], [-6.659, -2.434, 16.826], [-3.367, -1.276, 16.83], [-0.081, -0.127, 16.829], [-16.815, 1.382, 15.18], [-13.533, 2.54, 15.175], [-10.232, 3.68, 15.174], [-6.945, 4.812, 15.18], [-14.341, -0.912, 15.174], [-11.052, 0.232, 15.174], [-7.78, 1.386, 15.178], [-4.494, 2.533, 15.176], [-11.885, -3.2, 15.175], [-8.604, -2.054, 15.177], [-5.306, -0.912, 15.178], [-2.014, 0.234, 15.174], [-19.277, 3.68, 15.174], [-15.983, 4.814, 15.179], [-12.706, 5.968, 15.18], [-9.424, 7.124, 15.174], [-17.34, 3.302, 13.522], [-14.053, 4.454, 13.516], [-10.769, 5.6, 13.522], [-7.48, 6.741, 13.528], [-14.876, 1.011, 13.523], [-11.589, 2.16, 13.526], [-8.3, 3.304, 13.52], [-5.014, 4.451, 13.518], [-12.409, -1.281, 13.517], [-9.122, -0.135, 13.516], [-5.839, 1.009, 13.524], [-2.551, 2.158, 13.525], [-9.947, -3.574, 13.52], [-6.659, -2.432, 13.529], [-3.372, -1.284, 13.522], [-0.085, -0.133, 13.514], [-15.338, 3.058, 10.314], [-12.051, 4.204, 10.314], [-8.764, 5.351, 10.314], [-18.624, 1.911, 10.314], [-12.873, 0.764, 10.314], [-9.586, 1.911, 10.314], [-6.299, 3.058, 10.314], [-16.159, -0.382, 10.314], [-10.408, -1.529, 10.314], [-7.121, -0.382, 10.314], [-3.834, 0.764, 10.314], [-13.694, -2.676, 10.314], [-17.803, 5.351, 10.314], [-14.516, 6.498, 10.314], [-11.229, 7.644, 10.314], [-21.089, 4.204, 10.314], [-16.707, 1.529, 8.665], [-13.42, 2.676, 8.665], [-10.134, 3.822, 8.665], [-6.847, 4.969, 8.665], [-14.242, -0.764, 8.665], [-10.956, 0.382, 8.665], [-7.669, 1.529, 8.665], [-4.382, 2.676, 8.665], [-11.777, -3.058, 8.665], [-8.49, -1.911, 8.665], [-5.204, -0.764, 8.665], [-1.917, 0.382, 8.665], [-19.172, 3.822, 8.665], [-15.885, 4.969, 8.665], [-12.599, 6.115, 8.665], [-9.312, 7.262, 8.665], [-15.338, 3.058, 7.0], [-12.051, 4.204, 7.0], [-8.764, 5.351, 7.0], [-18.624, 1.911, 7.0], [-12.873, 0.764, 7.0], [-9.586, 1.911, 7.0], [-6.299, 3.058, 7.0], [-16.159, -0.382, 7.0], [-10.408, -1.529, 7.0], [-7.121, -0.382, 7.0], [-3.834, 0.764, 7.0], [-13.694, -2.676, 7.0], [-17.803, 5.351, 7.0], [-14.516, 6.498, 7.0], [-11.229, 7.644, 7.0], [-21.089, 4.204, 7.0]]}, "structure_after_dft": {"cell_A": [[-9.86, 9.173, 0.0], [-13.147, -4.587, 0.0], [0.0, 0.0, 29.358]], "symbols": ["P", "P", "P", "P", "P", "P", "P", "P", "P", "P", "P", "P", "P", "P", "P", "P", "P", "P", "P", "P", "P", "P", "P", "P", "P", "P", "P", "P", "P", "P", "P", "P", "P", "P", "P", "P", "P", "P", "P", "P", "P", "P", "P", "P", "Se", "Se", "Se", "Se", "Se", "Se", "Se", "Se", "Se", "Se", "Se", "Se", "Se", "Se", "Se", "Se", "Ta", "Ta", "Ta", "Ta", "Ta", "Ta", "Ta", "Ta", "Ta", "Ta", "Ta", "Ta", "Ta", "Ta", "Ta", "Ta", "Se", "Se", "Se", "Se", "Se", "Se", "Se", "Se", "Se", "Se", "Se", "Se", "Se", "Se", "Se", "Se", "Se", "Se", "Se", "Se", "Se", "Se", "Se", "Se", "Se", "Se", "Se", "Se", "Se", "Se", "Se", "Se", "Ta", "Ta", "Ta", "Ta", "Ta", "Ta", "Ta", "Ta", "Ta", "Ta", "Ta", "Ta", "Ta", "Ta", "Ta", "Ta", "Se", "Se", "Se", "Se", "Se", "Se", "Se", "Se", "Se", "Se", "Se", "Se", "Se", "Se", "Se", "Se"], "positions_A": [[-39.729, 8.304, 22.324], [-38.077, 9.763, 22.298], [-38.083, 10.601, 20.206], [-39.72, 12.086, 20.214], [-36.432, 3.693, 22.323], [-34.79, 5.165, 22.298], [-34.798, 5.97, 20.196], [-36.441, 7.447, 20.197], [-36.436, 8.289, 22.288], [-34.788, 9.751, 22.301], [-34.815, 10.588, 20.216], [-36.443, 12.071, 20.262], [-33.145, 3.7, 22.275], [-31.513, 5.179, 22.287], [-31.497, 5.994, 20.184], [-33.155, 7.457, 20.171], [-33.145, 8.283, 22.268], [-31.51, 9.761, 22.266], [-31.505, 10.585, 20.169], [-33.16, 12.052, 20.181], [-29.87, 3.711, 22.319], [-28.222, 5.179, 22.35], [-28.203, 5.986, 20.247], [-29.845, 7.461, 20.193], [-29.866, 8.295, 22.283], [-28.225, 9.764, 22.294], [-28.214, 10.595, 20.198], [-29.858, 12.071, 20.185], [-26.578, 3.707, 22.361], [-24.927, 5.17, 22.317], [-24.941, 5.984, 20.217], [-26.575, 7.47, 20.219], [-26.584, 8.292, 22.318], [-24.93, 9.751, 22.36], [-24.939, 10.565, 20.267], [-26.56, 12.055, 20.24], [-23.283, 3.702, 22.28], [-21.648, 5.177, 22.274], [-21.656, 6.003, 20.178], [-23.31, 7.468, 20.219], [-20.003, 3.712, 22.283], [-18.364, 5.188, 22.285], [-18.346, 6.009, 20.184], [-20.005, 7.472, 20.173], [-17.376, 3.391, 16.784], [-14.01, 4.549, 16.803], [-10.745, 5.669, 16.823], [-7.493, 6.805, 16.745], [-14.85, 1.066, 16.82], [-11.593, 2.234, 16.754], [-8.333, 3.388, 16.826], [-4.992, 4.544, 16.764], [-12.413, -1.2, 16.846], [-9.119, -0.026, 16.771], [-5.857, 1.057, 16.799], [-2.56, 2.23, 16.747], [-9.966, -3.509, 16.811], [-6.683, -2.374, 16.735], [-3.372, -1.19, 16.808], [-0.055, -0.025, 16.81], [-16.692, 1.529, 15.134], [-13.599, 2.6, 15.126], [-10.263, 3.763, 15.121], [-6.972, 4.826, 15.132], [-14.298, -0.867, 15.123], [-11.103, 0.248, 15.125], [-7.741, 1.555, 15.128], [-4.549, 2.582, 15.128], [-11.875, -3.025, 15.127], [-8.704, -1.975, 15.131], [-5.272, -0.843, 15.123], [-1.966, 0.228, 15.125], [-19.31, 3.782, 15.118], [-15.916, 4.811, 15.131], [-12.612, 6.125, 15.133], [-9.522, 7.222, 15.13], [-17.365, 3.39, 13.478], [-14.01, 4.553, 13.47], [-10.752, 5.675, 13.441], [-7.494, 6.803, 13.512], [-14.857, 1.069, 13.44], [-11.593, 2.23, 13.498], [-8.326, 3.391, 13.439], [-4.991, 4.554, 13.509], [-12.417, -1.202, 13.413], [-9.114, -0.024, 13.495], [-5.85, 1.06, 13.462], [-2.564, 2.23, 13.512], [-9.96, -3.501, 13.451], [-6.684, -2.37, 13.528], [-3.374, -1.196, 13.45], [-0.052, -0.029, 13.455], [-15.338, 3.058, 10.365], [-12.051, 4.204, 10.365], [-8.764, 5.351, 10.365], [-18.624, 1.911, 10.365], [-12.873, 0.764, 10.365], [-9.586, 1.911, 10.365], [-6.299, 3.058, 10.365], [-16.159, -0.382, 10.365], [-10.408, -1.529, 10.365], [-7.121, -0.382, 10.365], [-3.834, 0.764, 10.365], [-13.694, -2.676, 10.365], [-17.803, 5.351, 10.365], [-14.516, 6.498, 10.365], [-11.229, 7.644, 10.365], [-21.089, 4.204, 10.365], [-16.707, 1.529, 8.712], [-13.42, 2.676, 8.712], [-10.134, 3.822, 8.712], [-6.847, 4.969, 8.712], [-14.242, -0.764, 8.712], [-10.956, 0.382, 8.712], [-7.669, 1.529, 8.712], [-4.382, 2.676, 8.712], [-11.777, -3.058, 8.712], [-8.49, -1.911, 8.712], [-5.204, -0.764, 8.712], [-1.917, 0.382, 8.712], [-19.172, 3.822, 8.712], [-15.885, 4.969, 8.712], [-12.599, 6.115, 8.712], [-9.312, 7.262, 8.712], [-15.338, 3.058, 7.049], [-12.051, 4.204, 7.049], [-8.764, 5.351, 7.049], [-18.624, 1.911, 7.049], [-12.873, 0.764, 7.049], [-9.586, 1.911, 7.049], [-6.299, 3.058, 7.049], [-16.159, -0.382, 7.049], [-10.408, -1.529, 7.049], [-7.121, -0.382, 7.049], [-3.834, 0.764, 7.049], [-13.694, -2.676, 7.049], [-17.803, 5.351, 7.049], [-14.516, 6.498, 7.049], [-11.229, 7.644, 7.049], [-21.089, 4.204, 7.049]]}}], "notes_on_the_results": {"notes": ["the contact's top layer has distorted, by up to 0.14 Å, as in a charge density wave that fits this cell or by the sheet's pull, while the slab's bottom was held flat, so the barriers and the step in the vacuum level include any change that this makes in the contact", "in the slab's own method the sheet's valence edge lies at +0.02 eV from the Fermi level, so with 0.1 eV of smearing holes enter that band and hold the Fermi level there; the hole barrier uses HSE06's edge with its spin–orbit shift, which lies at −0.24 eV from that one"]}, "run_times": ["starting structure from the learned potential PET-MAD (140 atoms): 42 s on 16 vCPUs (AMD EPYC).", "r²SCAN+rVV10 relaxation in our DFT code (140 atoms): 1,525 s on 60 vCPUs (AMD EPYC).", "r²SCAN+rVV10 single point in our DFT code (140 atoms): 274 s on 60 vCPUs (AMD EPYC).", "r²SCAN+rVV10 single points on the whole and its two parts in our DFT code (140 atoms): 371 s on 60 vCPUs (AMD EPYC)."]}